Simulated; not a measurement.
{"series": "Ions by the loss of I from SiHIX2, in the gas", "what_changes": "the ligand X", "about": "These values are gathered from the members' own records, and the series may have further members that aren't given here. A pair of members is compared in the methods that have both. The methods disagree on it if two put it in opposite orders, each by more than any stated margin, and it's otherwise too close to tell if one is within that margin. Signs are counted likewise. A percentage is null where the mean size is within the margin. Agreement between methods doesn't show that they're right.", "quantities": [{"quantity": "the threshold at 0 K of dissociative attachment, with the electron on what is lost, in eV", "methods_and_checks": ["A threshold is the least energy that an electron has to bring for the parts at rest, with no barrier or resonance calculated, and a negative one means that the step gives out energy. Single points in PySCF, in a triple-zeta basis with diffuse functions (quadruple zeta for CCSD(T)), on ωB97X-D3(BJ) structures, with a shared spin–orbit shift and, unless the value is vertical, zero-point energy. A member may never have been made. Each ion has the lowest form that any start reached. Other isomers weren't searched for, and may lie lower. Thresholds of attachment aren't checked against measurements."], "members": [{"member": "e⁻ + SiHF2I → SiHF2 + I⁻ (X = F)", "ωB97M-V": 0.41, "PBE0-D3(BJ)": 0.34, "r²SCAN-D4": 0.27, "B2GP-PLYP-D3(BJ)": 0.4, "CCSD(T)": 0.38}, {"member": "e⁻ + SiHCl2I → SiHCl2 + I⁻ (X = Cl)", "ωB97M-V": 0.19, "PBE0-D3(BJ)": 0.14, "r²SCAN-D4": 0.03, "B2GP-PLYP-D3(BJ)": 0.21, "CCSD(T)": 0.17}, {"member": "e⁻ + SiHBr2I → SiHBr2 + I⁻ (X = Br)", "ωB97M-V": 0.11, "PBE0-D3(BJ)": 0.06, "r²SCAN-D4": -0.05, "B2GP-PLYP-D3(BJ)": 0.13, "CCSD(T)": 0.08}], "agreement": {"margin": 0.05, "all methods": {"on_each_member's_sign": {"agree": 1, "disagree": 0, "too_close_to_tell": 2}, "on_each_pair's_order": {"agree": 3, "disagree": 0}}, "PBE0-D3(BJ) against ωB97M-V": {"on_each_member's_sign": {"agree": 3, "disagree": 0}, "on_each_pair's_order": {"agree": 3, "disagree": 0}, "mean_difference": -0.0567, "mean_absolute_difference_as_percent_of_the_mean_size": 23.9, "mean_absolute_difference_in_changes_between_members_as_percent_of_their_mean_size": 6.7}, "r²SCAN-D4 against ωB97M-V": {"on_each_member's_sign": {"agree": 1, "disagree": 0, "too_close_to_tell": 2}, "on_each_pair's_order": {"agree": 3, "disagree": 0}, "mean_difference": -0.153, "mean_absolute_difference_as_percent_of_the_mean_size": 64.8, "mean_absolute_difference_in_changes_between_members_as_percent_of_their_mean_size": 6.7}, "B2GP-PLYP-D3(BJ) against ωB97M-V": {"on_each_member's_sign": {"agree": 3, "disagree": 0}, "on_each_pair's_order": {"agree": 3, "disagree": 0}, "mean_difference": 0.01, "mean_absolute_difference_as_percent_of_the_mean_size": 7.0, "mean_absolute_difference_in_changes_between_members_as_percent_of_their_mean_size": 10.0}, "CCSD(T) against ωB97M-V": {"on_each_member's_sign": {"agree": 3, "disagree": 0}, "on_each_pair's_order": {"agree": 3, "disagree": 0}, "mean_difference": -0.0267, "mean_absolute_difference_as_percent_of_the_mean_size": 11.3, "mean_absolute_difference_in_changes_between_members_as_percent_of_their_mean_size": 3.3}}}, {"quantity": "the threshold at 0 K of dissociative ionisation, in eV", "methods_and_checks": ["A threshold is the least energy that an electron has to bring for the parts at rest, with no barrier or resonance calculated, and a negative one means that the step gives out energy. Single points in PySCF, in a triple-zeta basis with diffuse functions (quadruple zeta for CCSD(T)), on ωB97X-D3(BJ) structures, with a shared spin–orbit shift and, unless the value is vertical, zero-point energy. A member may never have been made. Each ion has the lowest form that any start reached. Other isomers weren't searched for, and may lie lower. The check that follows covers only the members that are marked as within it. On 16 measured thresholds of dissociative ionisation (of halomethanes, three hydrides and three carbonyls), ωB97M-V is off by a mean of 0.25 eV (2.1%), which passes the limit of 3% that was set beforehand, as do its trends."], "members": [{"member": "e⁻ + SiHF2I → SiHF2⁺ + I + 2 e⁻ (X = F)", "ωB97M-V": 11.6, "PBE0-D3(BJ)": 11.82, "r²SCAN-D4": 11.82, "B2GP-PLYP-D3(BJ)": 11.67, "CCSD(T)": 11.67}, {"member": "e⁻ + SiHCl2I → SiHCl2⁺ + I + 2 e⁻ (X = Cl)", "ωB97M-V": 10.8, "PBE0-D3(BJ)": 11.0, "r²SCAN-D4": 10.96, "B2GP-PLYP-D3(BJ)": 10.88, "CCSD(T)": 10.88}, {"member": "e⁻ + SiHBr2I → SiHBr2⁺ + I + 2 e⁻ (X = Br)", "ωB97M-V": 10.59, "PBE0-D3(BJ)": 10.75, "r²SCAN-D4": 10.7, "B2GP-PLYP-D3(BJ)": 10.64, "CCSD(T)": 10.64}], "agreement": {"margin": 0.05, "all methods": {"on_each_member's_sign": {"agree": 3, "disagree": 0}, "on_each_pair's_order": {"agree": 3, "disagree": 0}}, "PBE0-D3(BJ) against ωB97M-V": {"on_each_member's_sign": {"agree": 3, "disagree": 0}, "on_each_pair's_order": {"agree": 3, "disagree": 0}, "mean_difference": 0.193, "mean_absolute_difference_as_percent_of_the_mean_size": 1.8, "mean_absolute_difference_in_changes_between_members_as_percent_of_their_mean_size": 5.9}, "r²SCAN-D4 against ωB97M-V": {"on_each_member's_sign": {"agree": 3, "disagree": 0}, "on_each_pair's_order": {"agree": 3, "disagree": 0}, "mean_difference": 0.163, "mean_absolute_difference_as_percent_of_the_mean_size": 1.5, "mean_absolute_difference_in_changes_between_members_as_percent_of_their_mean_size": 10.9}, "B2GP-PLYP-D3(BJ) against ωB97M-V": {"on_each_member's_sign": {"agree": 3, "disagree": 0}, "on_each_pair's_order": {"agree": 3, "disagree": 0}, "mean_difference": 0.0667, "mean_absolute_difference_as_percent_of_the_mean_size": 0.6, "mean_absolute_difference_in_changes_between_members_as_percent_of_their_mean_size": 3.0}, "CCSD(T) against ωB97M-V": {"on_each_member's_sign": {"agree": 3, "disagree": 0}, "on_each_pair's_order": {"agree": 3, "disagree": 0}, "mean_difference": 0.0667, "mean_absolute_difference_as_percent_of_the_mean_size": 0.6, "mean_absolute_difference_in_changes_between_members_as_percent_of_their_mean_size": 3.0}}}, {"quantity": "the threshold at 0 K of dissociative attachment, with the electron on what remains, in eV", "methods_and_checks": ["A threshold is the least energy that an electron has to bring for the parts at rest, with no barrier or resonance calculated, and a negative one means that the step gives out energy. Single points in PySCF, in a triple-zeta basis with diffuse functions (quadruple zeta for CCSD(T)), on ωB97X-D3(BJ) structures, with a shared spin–orbit shift and, unless the value is vertical, zero-point energy. A member may never have been made. Each ion has the lowest form that any start reached. Other isomers weren't searched for, and may lie lower. Thresholds of attachment aren't checked against measurements."], "members": [{"member": "e⁻ + SiHF2I → SiHF2⁻ + I (X = F)", "ωB97M-V": 1.51, "PBE0-D3(BJ)": 1.7, "r²SCAN-D4": 1.76, "B2GP-PLYP-D3(BJ)": 1.71, "CCSD(T)": 1.62}, {"member": "e⁻ + SiHCl2I → SiHCl2⁻ + I (X = Cl)", "ωB97M-V": 0.69, "PBE0-D3(BJ)": 0.89, "r²SCAN-D4": 0.9, "B2GP-PLYP-D3(BJ)": 0.87, "CCSD(T)": 0.77}, {"member": "e⁻ + SiHBr2I → SiHBr2⁻ + I (X = Br)", "ωB97M-V": 0.4, "PBE0-D3(BJ)": 0.59, "r²SCAN-D4": 0.6, "B2GP-PLYP-D3(BJ)": 0.57, "CCSD(T)": 0.45}], "agreement": {"margin": 0.05, "all methods": {"on_each_member's_sign": {"agree": 3, "disagree": 0}, "on_each_pair's_order": {"agree": 3, "disagree": 0}}, "PBE0-D3(BJ) against ωB97M-V": {"on_each_member's_sign": {"agree": 3, "disagree": 0}, "on_each_pair's_order": {"agree": 3, "disagree": 0}, "mean_difference": 0.193, "mean_absolute_difference_as_percent_of_the_mean_size": 22.3, "mean_absolute_difference_in_changes_between_members_as_percent_of_their_mean_size": 0.9}, "r²SCAN-D4 against ωB97M-V": {"on_each_member's_sign": {"agree": 3, "disagree": 0}, "on_each_pair's_order": {"agree": 3, "disagree": 0}, "mean_difference": 0.22, "mean_absolute_difference_as_percent_of_the_mean_size": 25.4, "mean_absolute_difference_in_changes_between_members_as_percent_of_their_mean_size": 4.5}, "B2GP-PLYP-D3(BJ) against ωB97M-V": {"on_each_member's_sign": {"agree": 3, "disagree": 0}, "on_each_pair's_order": {"agree": 3, "disagree": 0}, "mean_difference": 0.183, "mean_absolute_difference_as_percent_of_the_mean_size": 21.2, "mean_absolute_difference_in_changes_between_members_as_percent_of_their_mean_size": 2.7}, "CCSD(T) against ωB97M-V": {"on_each_member's_sign": {"agree": 3, "disagree": 0}, "on_each_pair's_order": {"agree": 3, "disagree": 0}, "mean_difference": 0.08, "mean_absolute_difference_as_percent_of_the_mean_size": 9.2, "mean_absolute_difference_in_changes_between_members_as_percent_of_their_mean_size": 5.4}}}]}